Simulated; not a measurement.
{"formula": "Ba2ZnAs2", "space_group": "Cmc2_1", "property": "effective masses", "method": {"name": "r²SCAN+rVV10 without spin–orbit coupling or phonons, as the bare bands' conductivity masses, averaged over each edge's carriers at 300 K", "program": "The DFT code and BoltzTraP2 26.3.1"}, "notes": ["A carrier's mass is the harmonic mean over directions.", "The distance to the next band is the least at one k-point, among the states within 0.1 eV of the edge.", "Coordinates of k are in the reciprocal axes of the conventional cell."], "caution": "Some of these results are doubtful; see the notes after them.", "structure": {"cell": {"a": 4.396, "b": 18.194, "c": 7.888}, "sites": [["Ba", "4a", 0, 0.029, 0], ["Ba", "4a", 0, 0.2094, 0.316], ["Zn", "4a", 0, 0.3837, 0.098], ["As", "4a", 0, 0.1607, 0.7201], ["As", "4a", 0, 0.4258, 0.799]], "relaxed_in": "r²SCAN+rVV10", "starting_structure": "a calculated one from the Alexandria database"}, "values": {"electron_mass_mₑ": 0.58, "electron_masses_by_direction_mₑ": {"along c": 0.38, "along a": 0.49, "along b": 2.1}, "electron_density_of_states_mass_mₑ": 1.2, "effective_density_of_conduction_states_at_300_K_per_cm3": 3.1e+19, "conduction_bottom_at": "near k = (0.46, 1, 0)", "distance_to_the_next_conduction_band_eV": 0.75, "hole_mass_mₑ": 0.36, "hole_masses_by_direction_mₑ": {"along a": 0.16, "along b": 0.84, "along c": 1.0}, "hole_density_of_states_mass_mₑ": 0.47, "effective_density_of_valence_states_at_300_K_per_cm3": 8.1e+18, "valence_top_at": "Γ", "distance_to_the_next_valence_band_eV": 0.39}, "ground_state": {"method": "r²SCAN+rVV10", "program": "dft", "energy_above_hull_meV_per_atom": 38, "magnetic_order": "none"}, "notes_on_the_results": {"notes": ["The gap of these bands, 0.38 eV, is well under HSE06's with spin–orbit coupling, 0.67, so a light band's mass is probably too light.", "The remaining notes are on the crystal's structure and ground state.", "The crystal lies 38 meV per atom above another structure of this formula, a measured one (COD 4315625) in space group Ibam.", "In r²SCAN+rVV10, a gap as narrow as this crystal's is often half the real one, or less."], "on_the_method": {"known_error": "These bands' gap is far from HSE06's, which our tests don't cover, and a light band's mass can then be off by a factor of two or more."}}, "run_times": {"this_property": ["r²SCAN+rVV10 single point with band energies, 6 runs (10 atoms, 80 k-points): from 12 s (bands at 42 k-points) to 29 s (bands at 247 k-points) on 16 vCPUs (AMD EPYC), summing to 2.3 min.", "r²SCAN+rVV10 single point with band energies (10 atoms, 80 k-points, bands at 1 k-point): 22 s on 4 vCPUs (AMD EPYC).", "BoltzTraP2, band interpolation and Boltzmann transport (10 atoms, 4 bands, 507 irreducible k-points): 25 s on 4 vCPUs (AMD EPYC).", "Together these used 40 vCPU-minutes."]}}